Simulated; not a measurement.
{"formula": "RhPtGe2", "space_group": "P2_1/m", "property": "electric field gradients and quadrupole couplings", "method": {"name": "r²SCAN", "program": "dft", "known_error": "These runs use's own PAW data, which differ from the ground state's."}, "notes": ["The gradients are for atoms at rest. Vzz is the tensor's principal value of largest size. A coupling is the size of eQVzz/h, for the isotope's tabulated quadrupole moment Q (Stone, IAEA, INDC(NDS)-0833, 2021). A site's number counts its element's sites in the structure's order.", "Spin–orbit coupling is left out, which can move the gradients at and beside Pt. In our tests it moved some heavy elements' by next to nothing, and Bi's in Bi₂Se₃ by over half.", "We haven't compared a gradient at Pt with measurement, so the known error doesn't cover it."], "caution": "Some of these results are doubtful; see the notes after them.", "structure": {"cell": {"a": 5.542, "b": 3.631, "c": 6.257, "beta": 90.32}, "sites": [["Rh", "2e", 0.0001, 0.25, 0.3005], ["Pt", "2e", 0.5009, 0.25, 0.2031], ["Ge", "2e", 0.1798, 0.25, 0.9198], ["Ge", "2e", 0.7006, 0.25, 0.5831]], "relaxed_in": "r²SCAN", "starting_structure": "a calculated one from the Open Quantum Materials Database"}, "values": {"sites": {"Rh": {"Vzz_1e21_V_per_m2": 3.52, "asymmetry": 1.0}, "Pt": {"Vzz_1e21_V_per_m2": 14.4, "asymmetry": 0.78, "Vzz_axis": "along b"}, "Ge1": {"Vzz_1e21_V_per_m2": -7.33, "asymmetry": 0.81, "isotope": "73Ge", "quadrupole_coupling_size_MHz": 34.7, "highest_NQR_line_MHz": 5.47}, "Ge2": {"Vzz_1e21_V_per_m2": -7.15, "asymmetry": 0.92, "isotope": "73Ge", "quadrupole_coupling_size_MHz": 33.9, "highest_NQR_line_MHz": 5.24}}}, "ground_state": {"method": "r²SCAN", "program": "dft", "energy_above_hull_meV_per_atom": 0, "magnetic_order": "none"}, "notes_on_the_results": {"notes": ["By Löwdin's projections in the DFT code, Pt's d orbitals hold 8.93 electrons, and dxy + dx²−y² − (dxz + dyz)/2 − dz² is −0.06, with z along the axis of Vzz. These counts move charge from anions to cations, so they compare only between sites with like neighbours, and to about 0.03 electron. A positive imbalance makes Vzz more positive, but uneven p orbitals, which aren't counted, often outweigh it.", "The gradient at Pt is what is left of large parts that cancel.", "At Rh, Ge1 and Ge2, a coarser mesh of k-points may change the gradient by up to a quarter, or by 0.04 × 10²¹ V/m² where it is small.", "Where the asymmetry is near 1, Vzz's sign and axis say little."]}, "run_times": {"this_property": ["r²SCAN single point with electric field gradients (8 atoms, 3,168 k-points): 31 s on 16 vCPUs (Intel Xeon).", "r²SCAN single point with electric field gradients on a coarser k-mesh as a check (8 atoms, 1,456 k-points): 1.8 min on 4 vCPUs (Intel Xeon).", "r²SCAN single point (8 atoms, 672 k-points): 16 s on 16 vCPUs (AMD EPYC).", "Together these used 20 vCPU-minutes."]}}